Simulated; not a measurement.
{"formula": "AlPSe2S2", "space_group": "P1", "property": "orbital make-up of the electronic states", "method": {"name": "r²SCAN+rVV10, with Löwdin's projections of the states", "program": "our DFT code", "known_error": "In our tests on 61 crystals, our DFT code and VASP agreed within 0.05 eV on a centre and 1 point on a share nine times in ten, but another choice of orbitals often changes a share by 10 to 60% of itself, and typically moves a centre by 0.1 eV, or by 0.3 for an early metal's d and 0.7 for a metal's p."}, "notes": ["Our DFT code projects the states on free atoms' orbitals, made orthogonal by Löwdin's method, and our own script averages over energy, so counts and shares are approximate.", "A shell's centre is the mean energy of the middle 80% of its filled states, over all its element's atoms, and its marks are the means around their 10% and 90% points. Its count includes its share of the bonds, so a formally empty shell has one too.", "Energies are from the valence-band top, and states are counted down to −17 eV. A shell may have gaps between its marks, so its centre is a mean and needn't be a level. Weight in a distant band can pull a mark far out, and the centre too.", "The shares of the highest filled and the lowest empty state are means over any states that are degenerate with them. Those within 0.3 eV can differ, since a flatter band nearby can outweigh that state.", "The rest of the states lies in shells that aren't named, such as most elements' outer s, or in no orbital, as between the atoms.", "These states are calculated without spin–orbit coupling, which would split Se 4p.", "The remaining notes are on the crystal's structure and ground state.", "The gap in r²SCAN+rVV10 is typically 20 to 30% too narrow, by our tests."], "values": {"filled_shells": {"Al 3p": {"electrons_per_atom": 1.7, "centre_eV": null, "lower_mark_eV": null, "upper_mark_eV": -1.5}, "P 3p": {"electrons_per_atom": 2.9, "centre_eV": null, "lower_mark_eV": null, "upper_mark_eV": -3.4}, "Se 4p": {"electrons_per_atom": 4.4, "centre_eV": -2.16, "lower_mark_eV": -5.8, "upper_mark_eV": -0.4}, "S 3p": {"electrons_per_atom": 4.5, "centre_eV": -2.74, "lower_mark_eV": -6.3, "upper_mark_eV": -0.7}}, "shares_within_0.3_eV_of_the_valence_band_top_percent": {"Se 4p": 71, "S 3p": 23, "Al 3p": 1, "P 3p": 1, "the rest": 4}, "shares_within_0.3_eV_of_the_conduction_band_bottom_percent": {"Se 4p": 30, "S 3p": 22, "Al 3p": 8, "P 3p": 2, "the rest": 36}, "shares_of_the_highest_filled_state_percent": {"Se 4p": 77, "S 3p": 18, "P 3p": 1, "Al 3p": 1, "the rest": 3}, "shares_of_the_lowest_empty_state_percent": {"Se 4p": 31, "S 3p": 24, "Al 3p": 8, "the rest": 38}}, "structure": {"cell": {"a": 5.668, "b": 5.675, "c": 5.921, "alpha": 117.32, "beta": 117.57, "gamma": 90.34}, "sites": [["Al", "1a", 0, 0, 0], ["P", "1a", 0.2356, 0.759, 0.4996], ["Se", "1a", 0.3574, 0.4114, 0.2444], ["Se", "1a", 0.5937, 0.1232, 0.7558], ["S", "1a", 0.1418, 0.6549, 0.7442], ["S", "1a", 0.8985, 0.8562, 0.2539]], "relaxed_in": "r²SCAN+rVV10", "starting_structure": "a calculated one from the Open Quantum Materials Database"}, "ground_state": {"method": "r²SCAN+rVV10", "program": "our DFT code", "energy_above_hull_meV_per_atom": 13, "magnetic_order": "none"}, "notes_on_the_results": {"notes": ["Part of Al 3p lies far down, among the s bands, which pull its lower mark down to −13.9 eV, and can pull its centre too, which comes out at −6.10 eV, so neither is given as a value.", "Part of P 3p lies far down, among the s bands, which pull its lower mark down to −13.1 eV, and can pull its centre too, which comes out at −7.03 eV, so neither is given as a value."]}, "run_times": {"this_property": ["Our DFT code, r²SCAN+rVV10 single point with density of states (6 atoms, 150 k-points, 1,872-point k-mesh for the density of states): 32 s on 16 vCPUs (AMD EPYC)."]}}